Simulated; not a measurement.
{"formula": "TiNbFeCo", "space_group": "F-43m", "property": "optical response and colour of a metal", "method": {"name": "r²SCAN", "program": "dft", "known_error": "In our tests on 21 metals, its reflectance near 633 nm missed the measured one by 4 percentage points in the median, but by 19 to 28 in copper, TiN and AuAl₂, and in an earlier test by 38 in VN."}, "notes": ["The spectrum is that of independent particles, without local fields or spin–orbit coupling. The free electrons' damping isn't calculated, but taken as 0.1 eV. The transitions between bands are smeared by 0.1 eV, and their lifetimes, which would smooth peaks and dips, are left out.", "A reflectance is a flat surface's at normal incidence, and the colour is that of its mirror reflection in daylight. They and ε are means over polarisations. The film is free-standing and has that mean ε, and the sunlight is AM1.5G. The sphere is far smaller than the wavelength, and a value for a range is a mean over photon energy.", "These are the figures of the magnetic order that is given, and can change much with that order. The plasma energy and colour can be far off if the moments are false.", "The lowest plasmon is taken as the first energy at which ε₁ rises through zero with an ε₂ under 2, or under 5 if that zero is sharp. The strongest peak of energy loss can lie far higher. Over 8 eV ε₁ often grazes zero, so the plasmon can be many eV wide, and another zero could have counted. Its energy hasn't been tested against measurement.", "The remaining notes are on the crystal's structure and ground state.", "r²SCAN puts the magnetic metals Cr, Fe and Co too low in energy beside many of their compounds, so one that has been made can seem unstable, most of all where that element is among its competing phases.", "r²SCAN can give a metal moments that are too large, or that the real one lacks, and can choose the wrong order."], "values": {"unscreened_plasma_energy_of_free_electrons_eV": 3.94, "lowest_plasmon_eV": 16.37, "interband_onset_eV": null, "reflectance_percent": {"450 nm": 52, "550 nm": 54, "633 nm": 54, "650 nm": 53}, "permittivity_at_633_nm": {"ε1": 8.6, "ε2": 26}, "interband_ε2": {"0.5 eV": 77, "0.75 eV": 32, "1 eV": 22, "1.25 eV": 22, "1.5 eV": 27, "2 eV": 26, "3 eV": 22, "5 eV": 12}, "colour_CIELAB": {"L*": 78, "a*": -1, "b*": 1, "C*": 2}, "sunlight_absorbed_by_an_opaque_piece_percent": 43, "daylight_through_a_10_nm_film_percent": 17, "absorption_of_a_small_sphere_in_water_um2_per_um3": {"400 to 700 nm": 9.8, "700 to 1350 nm": 4.9}, "mean_interband_ε2_from_800_to_2500_nm": 30}, "structure": {"cell": {"a": 6.063}, "sites": [["Ti", "4a", 0, 0, 0], ["Nb", "4b", 0.5, 0.5, 0.5], ["Fe", "4c", 0.25, 0.25, 0.25], ["Co", "4d", 0.75, 0.75, 0.75]], "relaxed_in": "r²SCAN", "starting_structure": "a calculated one from the Alexandria database"}, "ground_state": {"method": "r²SCAN", "program": "dft", "energy_above_hull_meV_per_atom": 63, "magnetic_order": "ferromagnetic"}, "notes_on_the_results": {"notes": ["The mean ε₁ first rises through zero at 1.08 eV, but with an ε₂ of 22 that is too damped to count as a plasmon. The lowest zero that is sharp, or has little loss, is the plasmon at 16.37 eV.", "Up to 8 eV, the mean ε₂ of the transitions between bands has a local peak of 27 at 1.5 eV. It is already over 1 at 0.3 eV, the lowest energy that is looked at, so no onset is given. A clear window, in which it stays under 1 just above the plasmon, is looked for only where the plasmon lies under 5 eV.", "Between 0.5 and 5 eV, a small sphere of it in water absorbs with its most prominent peak at 1.11 eV, where its cross-section for each volume is 5.2 μm² per μm³ and ε is 2.2 + 21i. By 5 eV that cross-section has risen further, to 41. The sphere's plasmon needs ε₁ near −3.5 and a small ε₂."]}, "run_times": {"this_property": ["r²SCAN single point with independent-particle optics (4 atoms, 16×16×16 k-mesh, 69 bands, k·p interpolation between the k-points, spin-polarised): 65 s on 4 vCPUs (AMD EPYC)."]}}